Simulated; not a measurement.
{"formula": "BaAg2S2", "space_group": "I4/mmm", "property": "lattice thermal conductivity", "of": {"temperature_K": 300}, "method": {"name": "the phonons' Boltzmann equation with three-phonon, four-phonon and isotope scattering, and wave-like tunnelling between branches, on forces from r²SCAN", "program": "The DFT code, phono3py 4.13 and FourPhonon 1.3, with our own scripts for the force constants", "known_error": "In our tests near 300 K, some in PBEsol, crystals that were too anharmonic for this method or had imaginary modes came out at 0.3 to 4 times the measured value."}, "notes": ["The crystal is taken as perfectly ordered, and any mixing of its elements on one kind of site, as in a solid solution, would usually lower the conductivity, and greatly if their masses differ widely.", "Wavevectors q are in the reciprocal axes of the conventional cell.", "The remaining notes are on the crystal's structure and ground state.", "r²SCAN puts Cu's and Ag's filled d levels too high, so such a compound's gap is typically 0.6 to 1.1 eV too narrow, and can close."], "caution": "Some of these results are doubtful; see the notes after them.", "structure": {"cell": {"a": 4.075, "c": 13.706}, "sites": [["Ag", "4d", 0, 0.5, 0.25], ["Ba", "2a", 0, 0, 0], ["S", "4e", 0, 0, 0.3774]], "relaxed_in": "r²SCAN", "starting_structure": "a calculated one from the Open Quantum Materials Database"}, "values": {"conductivity_W_per_m_K": null}, "ground_state": {"method": "r²SCAN", "program": "dft", "energy_above_hull_meV_per_atom": 44, "magnetic_order": "none"}, "notes_on_the_results": {"notes": ["The conductivity isn't settled, since at 300 K the calculated widths of its phonons are on average 25.5% of their frequencies, counting none as over 100%, and we trust this perturbation theory only up to 8%. The fitted force constants give no imaginary phonon.", "The solution itself came to 0.64 W/(m K), as a mean over directions. That and the figures below may be far off, and count as no values. In our tests, crystals that were too anharmonic mostly came out at 0.4 to 0.9 times their measured conductivities, but CuI at 4 times. The force constants were fitted to the forces in 102 randomly displaced supercells, with Born charges found by perturbation theory with r²SCAN.", "By direction, the solution came to 0.76 W/(m K) in the plane of a and b, and 0.38 along c.", "The heat capacity is 1.76 MJ/(m³ K). In displacements as large as classical thermal motion's, the cubic forces are 27% of the harmonic ones. The strongest bonds set that figure, which says little of a loosely held atom. Over all the modes, most of which carry little heat, the phonons' widths are on average 25.5% of their frequencies. Four-phonon collisions make 28% of the scattering of those that carry the heat.", "Half of the heat is carried by phonons below 61 cm⁻¹, and nine tenths below 143, in a spectrum that reaches 266. Half is carried by free paths of over 1.0 nm, in modes that hold 8.5% of the heat capacity. Half is carried by phonons that are faster than 1.8 km/s, and half by those that live longer than 0.63 ps. These medians follow whichever modes still carry the heat, so more scattering can raise them. Those figures are of the mean over directions. In the worst one, half of the heat is carried by modes that hold 0.46% of the heat capacity, and the carriers' velocities have a median component that way of 1.3 km/s, and their lifetimes a median of 0.82 ps. In the best, those are 5.0%, 1.5 km/s and 0.60 ps.", "By frequency, in steps of 20 cm⁻¹ from zero, the shares of the heat are 17, 17, 15, 20, 14, 4, 3, 3 and 3%, with 4% above 180. By branch, counted from the lowest at each wavevector, the first 6 carry 16, 15, 12, 5, 9 and 14%, and the other 9 together 30%.", "These are the 8 modes with the largest shares of the heat on this mesh of 2,890 wavevectors, each with its number of equivalent wavevectors, its frequency, speed and lifetime, and their joint share: branch 3 at q = (1/17, 0, 0), ×4, 20 cm⁻¹, 3.9 km/s, 14 ps, 4.8%; branch 2 at q = (1/17, 0, 1/5), ×8, 15 cm⁻¹, 2.0 km/s, 13 ps, 2.1%; branch 3 at q = (1/17, 1/17, 0), ×4, 26 cm⁻¹, 3.8 km/s, 6.4 ps, 1.8%; branch 1 at q = (1/17, 0, 0), ×4, 8 cm⁻¹, 1.6 km/s, 27 ps, 1.6%; branch 3 at q = (1/17, 1/17, 1/5), ×8, 30 cm⁻¹, 3.4 km/s, 3.4 ps, 1.4%; branch 3 at q = (1/17, 0, 1/5), ×8, 25 cm⁻¹, 3.5 km/s, 2.3 ps, 1.1%; branch 1 at q = (1/17, 0, 1/5), ×8, 12 cm⁻¹, 1.7 km/s, 8.8 ps, 1.1%; branch 2 at q = (0, 0, 1/5), ×2, 7 cm⁻¹, 1.5 km/s, 34 ps, 0.9%. The modes nearest Γ also stand for the longer waves that the mesh misses, so their shares, and those of the lowest frequencies, depend on the mesh. The four-phonon rates are sampled at random, so the lifetime and share of a mode that is scattered mostly that way can be far off.", "It would be 35% higher without four-phonon scattering, the same with one isotope of each element, and 3% lower by relaxation times, which treat every collision as resisting the flow. Tunnelling between modes gives 34% of it, or 0.21 W/(m K), which is left out of the shares of the heat above. Our own correction for the longest sound waves, which phono3py's mesh samples poorly, gives 4% of the conductivity. In grains of 100 nm, whose walls scatter every phonon, it is 0.61 W/(m K), or 95% as much. That includes 0.21 W/(m K) of tunnelling, which was calculated again with the walls' scattering added to the modes' widths. Of the heat in those grains, tunnelling aside, half is carried below 63 cm⁻¹ and nine tenths below 148, and the lowest three branches carry 40%. With tunnelling, the conductivity within such a grain is 0.73 W/(m K) along a, 0.73 along b and 0.36 along c. Tunnelling isn't calculated again for the mean values without four-phonon scattering and with one isotope of each element, but is held at 0.21 W/(m K).", "By the fitted force constants, the lowest optical mode at Γ is 41 cm⁻¹, moving the atoms mostly perpendicular to c, with 47% of its kinetic energy on Ag and 45% on Ba; and the lowest mode of the waves that double the cell, at q = (1/2, 1/2, 0), is 9 cm⁻¹, moving the atoms mostly perpendicular to c, with 100% of its kinetic energy on Ag. Under 40 cm⁻¹ the fit can be off by tens of cm⁻¹, and can hide a weak instability. A mode can be low because its atoms are heavy, so these shares needn't show which atom is held most loosely.", "At 300 K its phonons are strongly damped. Heat then also shifts their frequencies, which is left out, and can change the value by a third or more.", "In its harmonic spectrum, by frozen waves, a mode at Γ or on the zone's boundary is too soft, beside the calculation's noise, to be sure of its frequency or that it's real.", "The remaining notes are on the crystal's structure and ground state.", "The crystal lies 44 meV per atom above another structure of this formula, one from our own calculations in space group R-3.", "Another structure of this formula, a measured one (COD 1509711) in space group P-3m1, lies 18 meV per atom below the crystal."]}, "run_times": {"this_property": ["Drawing of randomly displaced supercells: 1 s on 4 vCPUs (AMD EPYC).", "r²SCAN single point, 102 runs: from 14 s (20 atoms, 12 k-points) to 42 s (30 atoms, 12 k-points) on 4 vCPUs (Intel Xeon), summing to 42 min.", "r²SCAN single point, 4 runs (30 atoms, 3×3×3 k-mesh): 20 to 28 s each on 16 vCPUs (Intel Xeon), summing to 1.7 min.", "r²SCAN DFPT permittivity and Born charges with their ground state (5 atoms, 243 k-points, further k-points of its own for the field's response): 38 s on 4 vCPUs (Intel Xeon).", "phono3py and FourPhonon, phonon Boltzmann transport with three-phonon scattering and randomly sampled four-phonon processes, after a fit of force constants to given forces (5 atoms, 2,890 three-phonon q-points): 3.0 min on 16 vCPUs (Intel Xeon).", "Together these used 4.1 vCPU-hours."]}}